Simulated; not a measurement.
{"formula": "HgCdTe2", "space_group": "P-4m2", "property": "point defect", "of": {"defect": "Cd vacancy"}, "method": {"name": "r²SCAN+rVV10 supercell at one k-point, searched from several starting structures in PBEsol, corrected for its size, and set against HSE06's band edges", "program": "VASP 6.6.1, with our DFT code for the band edges and the permittivity, and pydefect 0.10.1 for the correction", "known_error": "This sort of defect wasn't checked systematically, but donors' levels deeper than 0.1 eV were 0.4 eV from measured ones on average, and anion vacancies' 0.6 eV; formation energies were 0.5 eV off for Schottky and Frenkel pairs, nearly all in halides, and a like calculation of neutral oxygen vacancies was 0.8 eV off."}, "notes": ["At a charge of 0 or above, the vacancy's holes can bond the anions around it in many ways. So further starting structures brought those anions together, or moved one towards the empty site. The most promising new structures, if any, were also relaxed in r²SCAN+rVV10, and count where it finds them clearly lower. A still lower one isn't ruled out.", "Only the nearest neighbours are listed, so longer bonds may be left out.", "The remaining notes are on the crystal's structure and ground state.", "The ground state's two gaps alone don't show whether spin–orbit coupling has inverted the bands.", "With spin–orbit coupling a gap in r²SCAN+rVV10 is usually too narrow, unless the bands are inverted, so it needn't be nearer the real one than the gap without."], "caution": "Some of these results are doubtful; see the notes after them.", "values": {"host_band_gap_eV": 0.72, "stable_charges": [0, -2], "transition_levels": [{"charges": "0/-2", "above_valence_band_eV": 0.23, "below_conduction_band_eV": 0.49}], "formation_energy_with_fermi_level_at_valence_band_top_eV": {"+2": 1.48, "0": 1.26, "-2": 1.72}, "formation_energy_with_fermi_level_in_mid_gap_eV": 1.0, "growth_for_these_energies": {"favours_the_defect": "most", "chemical_potentials_from_elements_at_0_K_eV": {"Cd": -1.03}, "in_equilibrium_with": ["the phases into which the crystal would decompose, in its place", "elemental Te", "solid CdTe from the Materials Project"]}, "opposite_growth": {"chemical_potentials_from_elements_at_0_K_eV": {"Cd": -0.71}, "in_equilibrium_with": ["the phases into which the crystal would decompose, in its place", "elemental Hg", "solid CdTe from the Materials Project", "solid HgTe from the Materials Project"], "adds_to_formation_energy_eV": 0.32}}, "structure": {"cell": {"a": 4.615, "c": 6.511}, "sites": [["Hg", "1a", 0, 0, 0], ["Cd", "1c", 0.5, 0.5, 0.5], ["Te", "2g", 0, 0.5, 0.2511]], "relaxed_in": "r²SCAN+rVV10", "starting_structure": "an ordered model of a disordered alloy, made by putting other elements into a structure from the Materials Project or the Crystallography Open Database and relaxing it with the learned potential PET-OMat"}, "ground_state": {"method": "r²SCAN+rVV10", "program": "our DFT code", "energy_above_hull_meV_per_atom": 5, "magnetic_order": "none"}, "notes_on_the_results": {"notes": ["Charges from +2 to −2 were calculated, in a supercell of 48 atoms whose images lie 12.2 Å apart. There, at one mean-value k-point, away from Γ, VASP relaxed 21 defect structures with PBEsol, and then, with r²SCAN+rVV10, the best at each charge that the defect held. A relaxation stops, often at its first step in the second functional, once it is predicted to gain under 4 meV more in the first or 8 meV in the second, and that gain is counted. One that runs out of steps may have up to 50 meV left. The size correction (after Kumagai and Oba) uses a static permittivity of 15.3 to 17.5 by axis. Across a direct gap of only 0.34 eV that permittivity may be too large, and so the correction too small.", "Aligned by the mean electrostatic potential, HSE06's valence-band top lies 0.21 eV below r²SCAN+rVV10's, and its conduction-band bottom 0.22 eV above r²SCAN+rVV10's, whose gap is 0.29 eV with the supercell's settings. These values leave out spin–orbit coupling, which narrows the ground state's gap by 0.24 eV. Unless it is said below, a deep level stays put while those edges move, so its depth changes by that edge's shift.", "The level (0/−2) takes more than one electron at once (negative U), and there the charge −1 lies 0.16 eV higher by a hydrogen-like estimate. No positive state was found to be stable in the gap (though the crossing (+2/0) lies only 0.11 eV inside the valence band).", "At a charge of −2, its 4 nearest Te (at first 2.82 Å away) move about 0.35 Å inwards. At a charge of 0, its 4 nearest Te (at first 2.82 Å away) move by 0.4 to 0.7 Å inwards, and two Te have formed a bond of 2.82 Å.", "At a charge of +2 it or the atoms near it can rearrange, but the best such structure that was found misses being stable by 0.21 eV where it comes nearest: one Te atom nearby moves 3.4 Å, into the empty site, and then has 3 Te at 2.90 to 2.96 Å.", "These energies put the crystal 5 meV per atom above its competing phases of other formulas, which is within the functional's error, so it is taken as level with them, which narrows the chemical potentials' range or fixes them.", "Another form of this crystal is 1 meV per atom lower, so this one may be unstable to a distortion that this supercell can't hold.", "The remaining notes are on the crystal's structure and ground state.", "In r²SCAN+rVV10, a gap as narrow as this crystal's is often half the real one, or less."]}, "run_times": {"this_property": ["Our DFT code, r²SCAN single point, 2 runs (4 atoms): 6 s (64 k-points) and 9 s (256 k-points) on 4 vCPUs (AMD EPYC).", "Our DFT code, r²SCAN single point with band energies, 4 runs (4 atoms): from 7 s (150 k-points, bands at 3 k-points) to 12 s (150 k-points, bands at 90 k-points) on 4 vCPUs (AMD EPYC), summing to 34 s.", "Our DFT code, HSE06 single point (4 atoms, 108 k-points): 16 s on 16 vCPUs (AMD EPYC).", "Our DFT code, r²SCAN DFPT Γ-point phonons, permittivity and Born charges with their ground state (4 atoms, 256 k-points, 1,372-point k-mesh for the density and further k-points of its own for the field's response): 25 s on 16 vCPUs (AMD EPYC).", "pydefect, finite-size charge corrections, 17 runs: 2 to 3 s each on 4 vCPUs (AMD EPYC), summing to 43 s.", "Its runs, timed or not, include those on the perfect crystal, and any on an element, but not those behind its hull of competing phases."]}}